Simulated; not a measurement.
{"formula": "MgHfF6", "space_group": "Fm-3m", "property": "band gap under pressure", "method": {"name": "r²SCAN, from cells of slightly less and more volume with the shape and atoms relaxed, at 0 K", "program": "dft", "known_error": "In our tests of r²SCAN on nine mostly stiff crystals without moments, the gap's dE/d ln V was on average 1.0 eV from the measured one and its dE/dP 7 meV per GPa, though a soft crystal's error per GPa can be many times that."}, "notes": ["The slopes leave out spin–orbit coupling, which can change them.", "The remaining notes are on the crystal's structure and ground state.", "The gap of a halide in r²SCAN is typically 25 to 35% too narrow, by our tests."], "values": {"gap_slope_with_pressure_meV_per_GPa": 32.4, "gap_slope_with_log_volume_eV": -2.69, "least_direct_gap_slope_with_log_volume_eV": -2.69, "hydrostatic_bulk_modulus_GPa": 82.9}, "structure": {"cell": {"a": 7.952}, "sites": [["Mg", "4a", 0, 0, 0], ["Hf", "4b", 0.5, 0.5, 0.5], ["F", "24e", 0.2486, 0, 0]], "relaxed_in": "r²SCAN", "starting_structure": "a calculated one, made by putting other elements into a structure from the Materials Project or the Crystallography Open Database and relaxing it with the learned potential PET-OMat"}, "ground_state": {"method": "r²SCAN", "program": "dft", "energy_above_hull_meV_per_atom": 0, "band_gap_eV": 8.37, "band_gap_with_spin_orbit_eV": 8.36, "magnetic_order": "none"}, "notes_on_the_results": {"notes": ["With 2% less and more volume (steps of 0.02 in ln V), and the shape and atoms relaxed, the pressure changes by +1.74 and −1.57 GPa, which is a bulk modulus of 82.9 GPa.", "The r²SCAN gap changes by +53 meV when squeezed and by −55 meV when stretched, so dE/d ln V is −2.69 eV and dE/dP is 32.4 meV per GPa.", "The gap stays direct, so the least direct gap has nearly the same slope."]}, "run_times": {"this_property": ["r²SCAN relaxation in a fixed cell, 3 runs (8 atoms, 7×7×7 k-mesh, 3 steps): 10 to 12 s each on 4 vCPUs (AMD EPYC), summing to 33 s.", "r²SCAN single point with band energies, 3 runs (8 atoms, 4×4×4 k-mesh): from 7 s (bands at 20 k-points) to 8 s (bands at 22 k-points) on 4 vCPUs (AMD EPYC), summing to 23 s.", "Together these used 3.7 vCPU-minutes."]}}